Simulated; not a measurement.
{"formula": "Ti2Pd4Pt", "space_group": "C2/m", "property": "Bader charges", "method": {"name": "r²SCAN, with Bader's analysis of the density", "program": "our DFT code", "known_error": "In our tests on over 100 crystals, our DFT code's and VASP's mean charges of an element differed by 0.01 e in the median, and by about 0.3 e at most, in perchlorates, where our DFT code's match a calculation with all the electrons."}, "notes": ["Sites are numbered by element in the order of the structure's list, and are given only where an element's atoms differ by 0.05 e or more.", "A Bader charge is not an oxidation state: in a salt it's usually smaller, and in an alloy it also counts how the atoms share the space.", "Our own script averages the atoms' charges, and gives any maximum of the density on a bond between two like atoms of a non-metal or metalloid to those atoms.", "Electrons between the atoms, as in an electride, count as an atom's unless the density has a maximum there.", "The values leave out spin–orbit coupling."], "values": {"mean_charges_e": {"Ti": 1.55, "Pd": -0.57, "Pt": -0.84}, "charges_of_unlike_sites_e": {"Pd1": -0.67, "Pd2": -0.46}, "mean_basin_volumes_Å3": {"Ti": 9.6, "Pd": 16.8, "Pt": 18.5}}, "structure": {"cell": {"a": 8.954, "b": 3.775, "c": 6.264, "beta": 97.6}, "sites": [["Ti", "4i", 0.4245, 0, 0.2716], ["Pd", "4i", 0.1355, 0, 0.426], ["Pd", "4i", 0.282, 0, 0.8549], ["Pt", "2a", 0, 0, 0]], "relaxed_in": "r²SCAN", "starting_structure": "a calculated one from the Alexandria database"}, "ground_state": {"method": "r²SCAN", "program": "our DFT code", "energy_above_hull_meV_per_atom": 54, "magnetic_order": "none"}, "run_times": {"this_property": ["Our DFT code, r²SCAN single point with Bader charges (7 atoms, 864 k-points): 15 s on 16 vCPUs (AMD EPYC)."]}}